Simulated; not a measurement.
{"material": "amorphous Hf₀.₆Y₀.₄O₁.₈ on 4H-SiC", "family": "amorphous insulators on GaN and silicon carbide", "design": {"channel": "4H-SiC", "host": "Hf", "guest": "Y", "share": 0.4, "nitrogen": 0}, "what": "one periodic stack of amorphous Hf₀.₆Y₀.₄O₁.₈ and 4H-SiC(0001), with two interfaces", "formula": "Hf21Y14C120H24O75Si120", "method": "Quenched from the melt with the learned potential PET-MAD, and partly relaxed in r²SCAN with the channel's inner planes held. The barriers use this stack's line-up, HSE06 edges for the channel, and dielectric-dependent PBE0 edges for the vibrating glass. The channel is two mirrored halves, whose backs are capped with hydrogen and face each other across a gap.", "check_against_measurements": {"summary": "Barriers for holes were compared with 18 photoemission values from three groups, mostly of simple oxides on GaN. A change of insulator within one group's values was 0.63 eV off, against 1.03 eV for predicting no change, but among the metal oxides alone it was hardly better than predicting no change. Barriers for electrons failed the same check (1.6 eV off, no better than no change), and oxynitrides, the interface's own dipole and the other properties are unchecked.", "properties": {"barrier for holes": {"bar": "missed, with an error in a change of 0.63 eV, where 0.5 was allowed and predicting no change gives 1.03", "least_change_taken_as_resolved": "0.65 eV"}}, "failed": {"barrier for electrons": "an error in a change of 1.63 eV, against a bar of 0.50 and 1.60 for predicting no change"}}, "known_limit": "Against 12 measured cases on GaN and SiC, ten of this method's conduction edges were within about 0.8 eV, as often high as low. MgO's was about 3 eV too low, and that of an oxide of Al and Ti 1.5 eV too high. So a change in the barrier for electrons between insulators was no better than predicting none.", "caveats": ["By our own rule, a cell is partly crystallised if its cations' strongest Bragg peak is over half a perfect crystal's. Glassy ones have 0.15 to 0.4 of it, and some lie between.", "The hybrid's gaps of these glasses can miss those of real films by about 2 eV either way. Silica's is 9.9 eV against a measured 8.9 (Afanas'ev and Stesmans, 2000), and MgO's barriers on GaN are 2.3 eV for holes and 0.1 for electrons, against a measured 1.2 and 2.8 (Supardan and colleagues, 2019)."], "against_photoemission": "This very pair wasn't compared. In the check's HfO₂ on 4H-SiC, the insulator's conduction edge over the channel's valence edge is 0.23 eV above one group's measured value, and the barrier for holes is 0.57 eV above one group's measured value. This design may miss by another amount.", "quench_ps": 13.8, "partly_crystallised": false, "strongest_bragg_peak_of_the_cations": 0.346, "barriers_ev": {"electrons": 0.693, "holes": 2.392}, "r2scan_gap_at_one_k_point_ev": 2.037, "largest_force_left_ev_angstrom": 0.094, "structure_from_learned_potential": {"lattice_angstrom": [[9.228, 5.328, 0.0], [-9.228, 5.328, 0.0], [0.0, 0.0, 44.247]], "sites_fractional": [["Si", 0.0043, 0.509, 0.6183], ["Si", 0.1654, 0.8389, 0.6189], ["Si", 0.9996, 0.007, 0.6207], ["Si", 0.1676, 0.3407, 0.6202], ["Si", 0.3344, 0.6731, 0.6196], ["Si", 0.3358, 0.1713, 0.621], ["Si", 0.501, 0.501, 0.6199], ["Si", 0.6648, 0.8374, 0.6203], ["Si", 0.5034, 0.009, 0.62], ["Si", 0.6722, 0.3412, 0.619], ["Si", 0.83, 0.672, 0.6208], ["Si", 0.836, 0.1765, 0.6222], ["C", 0.1697, 0.6739, 0.6047], ["C", 0.3337, 0.005, 0.6056], ["C", 0.1685, 0.1724, 0.6067], ["C", 0.3355, 0.5052, 0.6062], ["C", 0.5003, 0.8391, 0.6057], ["C", 0.502, 0.3362, 0.6055], ["C", 0.665, 0.6697, 0.6055], ["C", 0.8329, 0.0063, 0.6069], ["C", 0.6706, 0.1739, 0.6058], ["C", 0.8358, 0.5082, 0.6054], ["C", 0.9975, 0.8381, 0.6061], ["C", 0.0016, 0.3392, 0.6054], ["Si", 0.1675, 0.668, 0.5623], ["Si", 0.3334, 0.0011, 0.5628], ["Si", 0.1669, 0.1675, 0.5632], ["Si", 0.3338, 0.5009, 0.5629], ["Si", 0.5, 0.8342, 0.5628], ["Si", 0.5002, 0.3335, 0.5627], ["Si", 0.6664, 0.667, 0.5628], ["Si", 0.8332, 0.0013, 0.5634], ["Si", 0.6676, 0.1678, 0.5629], ["Si", 0.8335, 0.5015, 0.5626], ["Si", 0.9991, 0.834, 0.5629], ["Si", 0.9999, 0.3337, 0.5628], ["C", 0.1667, 0.5, 0.5483], ["C", 0.3333, 0.8333, 0.5483], ["C", 0.1667, 1.0, 0.5483], ["C", 0.3333, 0.3333, 0.5483], ["C", 0.5, 0.6667, 0.5483], ["C", 0.5, 0.1667, 0.5483], ["C", 0.6667, 0.5, 0.5483], ["C", 0.8333, 0.8333, 0.5483], ["C", 0.6667, 1.0, 0.5483], ["C", 0.8333, 0.3333, 0.5483], ["C", 0.0, 0.6667, 0.5483], ["C", 0.0, 0.1667, 0.5483], ["Si", 0.1667, 0.5, 0.5055], ["Si", 0.3333, 0.8333, 0.5055], ["Si", 0.1667, 1.0, 0.5055], ["Si", 0.3333, 0.3333, 0.5055], ["Si", 0.5, 0.6667, 0.5055], ["Si", 0.5, 0.1667, 0.5055], ["Si", 0.6667, 0.5, 0.5055], ["Si", 0.8333, 0.8333, 0.5055], ["Si", 0.6667, 1.0, 0.5055], ["Si", 0.8333, 0.3333, 0.5055], ["Si", 0.0, 0.6667, 0.5055], ["Si", 0.0, 0.1667, 0.5055], ["C", 0.1667, 0.6667, 0.4913], ["C", 0.3333, 0.0, 0.4913], ["C", 0.1667, 0.1667, 0.4913], ["C", 0.3333, 0.5, 0.4913], ["C", 0.5, 0.8333, 0.4913], ["C", 0.5, 0.3333, 0.4913], ["C", 0.6667, 0.6667, 0.4913], ["C", 0.8333, 0.0, 0.4913], ["C", 0.6667, 0.1667, 0.4913], ["C", 0.8333, 0.5, 0.4913], ["C", 0.0, 0.8333, 0.4913], ["C", 0.0, 0.3333, 0.4913], ["Si", 0.1667, 0.6667, 0.4486], ["Si", 0.3333, 0.0, 0.4486], ["Si", 0.1667, 0.1667, 0.4486], ["Si", 0.3333, 0.5, 0.4486], ["Si", 0.5, 0.8333, 0.4486], ["Si", 0.5, 0.3333, 0.4486], ["Si", 0.6667, 0.6667, 0.4486], ["Si", 0.8333, 0.0, 0.4486], ["Si", 0.6667, 0.1667, 0.4486], ["Si", 0.8333, 0.5, 0.4486], ["Si", 0.0, 0.8333, 0.4486], ["Si", 0.0, 0.3333, 0.4486], ["C", 1.0, 0.5, 0.4345], ["C", 0.1667, 0.8333, 0.4345], ["C", 0.0, 0.0, 0.4345], ["C", 0.1667, 0.3333, 0.4345], ["C", 0.3333, 0.6667, 0.4345], ["C", 0.3333, 0.1667, 0.4345], ["C", 0.5, 0.5, 0.4345], ["C", 0.6667, 0.8333, 0.4345], ["C", 0.5, 1.0, 0.4345], ["C", 0.6667, 0.3333, 0.4345], ["C", 0.8333, 0.6667, 0.4345], ["C", 0.8333, 0.1667, 0.4345], ["Si", 1.0, 0.5, 0.3917], ["Si", 0.1667, 0.8333, 0.3917], ["Si", 0.0, 0.0, 0.3917], ["Si", 0.1667, 0.3333, 0.3917], ["Si", 0.3333, 0.6667, 0.3917], ["Si", 0.3333, 0.1667, 0.3917], ["Si", 0.5, 0.5, 0.3917], ["Si", 0.6667, 0.8333, 0.3917], ["Si", 0.5, 1.0, 0.3917], ["Si", 0.6667, 0.3333, 0.3917], ["Si", 0.8333, 0.6667, 0.3917], ["Si", 0.8333, 0.1667, 0.3917], ["C", 0.1667, 0.6667, 0.3775], ["C", 0.3333, 0.0, 0.3775], ["C", 0.1667, 0.1667, 0.3775], ["C", 0.3333, 0.5, 0.3775], ["C", 0.5, 0.8333, 0.3775], ["C", 0.5, 0.3333, 0.3775], ["C", 0.6667, 0.6667, 0.3775], ["C", 0.8333, 0.0, 0.3775], ["C", 0.6667, 0.1667, 0.3775], ["C", 0.8333, 0.5, 0.3775], ["C", 0.0, 0.8333, 0.3775], ["C", 0.0, 0.3333, 0.3775], ["H", 0.1667, 0.6667, 0.3533], ["H", 0.3333, 0.0, 0.3533], ["H", 0.1667, 0.1667, 0.3533], ["H", 0.3333, 0.5, 0.3533], ["H", 0.5, 0.8333, 0.3533], ["H", 0.5, 0.3333, 0.3533], ["H", 0.6667, 0.6667, 0.3533], ["H", 0.8333, 0.0, 0.3533], ["H", 0.6667, 0.1667, 0.3533], ["H", 0.8333, 0.5, 0.3533], ["H", 0.0, 0.8333, 0.3533], ["H", 0.0, 0.3333, 0.3533], ["Si", 0.9999, 0.5063, 0.0005], ["Si", 0.1677, 0.8387, 0.0002], ["Si", 0.0038, 0.0037, 0.0006], ["Si", 0.1686, 0.3327, 0.0023], ["Si", 0.3343, 0.6651, 0.999], ["Si", 0.3362, 0.1691, 0.001], ["Si", 0.5006, 0.5007, 0.9988], ["Si", 0.6679, 0.8355, 0.9996], ["Si", 0.5017, 0.0018, 0.9988], ["Si", 0.6713, 0.3399, 0.9999], ["Si", 0.8378, 0.673, 0.0016], ["Si", 0.8344, 0.1689, 0.0004], ["C", 0.1688, 0.6699, 0.0136], ["C", 0.337, 0.0029, 0.0141], ["C", 0.1693, 0.1672, 0.0154], ["C", 0.3351, 0.5008, 0.0144], ["C", 0.5004, 0.8348, 0.0134], ["C", 0.503, 0.336, 0.0139], ["C", 0.6673, 0.6685, 0.0136], ["C", 0.8352, 0.0025, 0.014], ["C", 0.6675, 0.1696, 0.0134], ["C", 0.8347, 0.5043, 0.0149], ["C", 0.0022, 0.8379, 0.0152], ["C", 0.0009, 0.3372, 0.0139], ["Si", 0.1672, 0.6672, 0.0566], ["Si", 0.3342, 0.0004, 0.0568], ["Si", 0.1671, 0.1663, 0.0575], ["Si", 0.3341, 0.5006, 0.0569], ["Si", 0.4999, 0.8336, 0.0564], ["Si", 0.5006, 0.334, 0.0568], ["Si", 0.6664, 0.6669, 0.0566], ["Si", 0.8334, 0.0002, 0.0568], ["Si", 0.6664, 0.1669, 0.0566], ["Si", 0.8334, 0.5006, 0.0573], ["Si", 0.0004, 0.8342, 0.0574], ["Si", 1.0, 0.3342, 0.0569], ["C", 0.1667, 0.5, 0.071], ["C", 0.3333, 0.8333, 0.071], ["C", 0.1667, 1.0, 0.071], ["C", 0.3333, 0.3333, 0.071], ["C", 0.5, 0.6667, 0.071], ["C", 0.5, 0.1667, 0.071], ["C", 0.6667, 0.5, 0.071], ["C", 0.8333, 0.8333, 0.071], ["C", 0.6667, 1.0, 0.071], ["C", 0.8333, 0.3333, 0.071], ["C", 0.0, 0.6667, 0.071], ["C", 0.0, 0.1667, 0.071], ["Si", 0.1667, 0.5, 0.1138], ["Si", 0.3333, 0.8333, 0.1138], ["Si", 0.1667, 1.0, 0.1138], ["Si", 0.3333, 0.3333, 0.1138], ["Si", 0.5, 0.6667, 0.1138], ["Si", 0.5, 0.1667, 0.1138], ["Si", 0.6667, 0.5, 0.1138], ["Si", 0.8333, 0.8333, 0.1138], ["Si", 0.6667, 1.0, 0.1138], ["Si", 0.8333, 0.3333, 0.1138], ["Si", 0.0, 0.6667, 0.1138], ["Si", 0.0, 0.1667, 0.1138], ["C", 0.1667, 0.6667, 0.1281], ["C", 0.3333, 0.0, 0.1281], ["C", 0.1667, 0.1667, 0.1281], ["C", 0.3333, 0.5, 0.1281], ["C", 0.5, 0.8333, 0.1281], ["C", 0.5, 0.3333, 0.1281], ["C", 0.6667, 0.6667, 0.1281], ["C", 0.8333, 0.0, 0.1281], ["C", 0.6667, 0.1667, 0.1281], ["C", 0.8333, 0.5, 0.1281], ["C", 0.0, 0.8333, 0.1281], ["C", 0.0, 0.3333, 0.1281], ["Si", 0.1667, 0.6667, 0.1707], ["Si", 0.3333, 0.0, 0.1707], ["Si", 0.1667, 0.1667, 0.1707], ["Si", 0.3333, 0.5, 0.1707], ["Si", 0.5, 0.8333, 0.1707], ["Si", 0.5, 0.3333, 0.1707], ["Si", 0.6667, 0.6667, 0.1707], ["Si", 0.8333, 0.0, 0.1707], ["Si", 0.6667, 0.1667, 0.1707], ["Si", 0.8333, 0.5, 0.1707], ["Si", 0.0, 0.8333, 0.1707], ["Si", 0.0, 0.3333, 0.1707], ["C", 1.0, 0.5, 0.1848], ["C", 0.1667, 0.8333, 0.1848], ["C", 0.0, 0.0, 0.1848], ["C", 0.1667, 0.3333, 0.1848], ["C", 0.3333, 0.6667, 0.1848], ["C", 0.3333, 0.1667, 0.1848], ["C", 0.5, 0.5, 0.1848], ["C", 0.6667, 0.8333, 0.1848], ["C", 0.5, 1.0, 0.1848], ["C", 0.6667, 0.3333, 0.1848], ["C", 0.8333, 0.6667, 0.1848], ["C", 0.8333, 0.1667, 0.1848], ["Si", 1.0, 0.5, 0.2276], ["Si", 0.1667, 0.8333, 0.2276], ["Si", 0.0, 0.0, 0.2276], ["Si", 0.1667, 0.3333, 0.2276], ["Si", 0.3333, 0.6667, 0.2276], ["Si", 0.3333, 0.1667, 0.2276], ["Si", 0.5, 0.5, 0.2276], ["Si", 0.6667, 0.8333, 0.2276], ["Si", 0.5, 1.0, 0.2276], ["Si", 0.6667, 0.3333, 0.2276], ["Si", 0.8333, 0.6667, 0.2276], ["Si", 0.8333, 0.1667, 0.2276], ["C", 0.1667, 0.6667, 0.2419], ["C", 0.3333, 0.0, 0.2419], ["C", 0.1667, 0.1667, 0.2419], ["C", 0.3333, 0.5, 0.2419], ["C", 0.5, 0.8333, 0.2419], ["C", 0.5, 0.3333, 0.2419], ["C", 0.6667, 0.6667, 0.2419], ["C", 0.8333, 0.0, 0.2419], ["C", 0.6667, 0.1667, 0.2419], ["C", 0.8333, 0.5, 0.2419], ["C", 0.0, 0.8333, 0.2419], ["C", 0.0, 0.3333, 0.2419], ["H", 0.1667, 0.6667, 0.2661], ["H", 0.3333, 0.0, 0.2661], ["H", 0.1667, 0.1667, 0.2661], ["H", 0.3333, 0.5, 0.2661], ["H", 0.5, 0.8333, 0.2661], ["H", 0.5, 0.3333, 0.2661], ["H", 0.6667, 0.6667, 0.2661], ["H", 0.8333, 0.0, 0.2661], ["H", 0.6667, 0.1667, 0.2661], ["H", 0.8333, 0.5, 0.2661], ["H", 0.0, 0.8333, 0.2661], ["H", 0.0, 0.3333, 0.2661], ["Hf", 0.4998, 0.6089, 0.814], ["O", 0.8176, 0.6766, 0.6585], ["O", 0.952, 0.6109, 0.7844], ["O", 0.1588, 0.8407, 0.6561], ["O", 0.0918, 0.5064, 0.8475], ["Hf", 0.516, 0.3094, 0.6861], ["Hf", 0.2494, 0.4659, 0.866], ["O", 0.9852, 0.5077, 0.963], ["O", 0.7499, 0.6455, 0.9119], ["O", 0.7069, 0.6926, 0.8271], ["O", 0.2166, 0.3807, 0.9099], ["O", 0.2315, 0.2194, 0.7739], ["Y", 0.9211, 0.0495, 0.8689], ["O", 0.8141, 0.9122, 0.9116], ["O", 0.2289, 0.6659, 0.7201], ["O", 0.0974, 0.0349, 0.9073], ["Y", 0.9977, 0.8442, 0.6878], ["O", 0.3502, 0.1811, 0.8385], ["O", 0.687, 0.9434, 0.8581], ["O", 0.4838, 0.6358, 0.7706], ["O", 0.5157, 0.0383, 0.8354], ["O", 0.5256, 0.4238, 0.7977], ["O", 0.686, 0.3562, 0.657], ["O", 0.6869, 0.228, 0.7854], ["O", 0.0372, 0.9343, 0.8541], ["Hf", 0.2318, 0.0614, 0.7478], ["O", 0.5876, 0.4868, 0.7118], ["O", 0.6701, 0.8404, 0.9625], ["O", 0.2693, 0.6632, 0.8899], ["O", 0.6824, 0.2792, 0.7119], ["O", 0.2514, 0.3699, 0.7158], ["Hf", 0.9447, 0.8492, 0.9301], ["Y", 0.4232, 0.4205, 0.7472], ["Hf", 0.6349, 0.6721, 0.6863], ["O", 0.4071, 0.2082, 0.7257], ["Hf", 0.517, 0.2414, 0.8109], ["O", 0.1678, 0.3518, 0.6575], ["Y", 0.2923, 0.7991, 0.9328], ["O", 0.9225, 0.0243, 0.8052], ["O", 0.6744, 0.3774, 0.9031], ["Hf", 0.4866, 0.8864, 0.8698], ["O", 0.5046, 0.0173, 0.6564], ["Hf", 0.4218, 0.7581, 0.7455], ["O", 0.049, 0.8774, 0.7692], ["O", 0.3393, 0.1751, 0.9635], ["Hf", 0.0914, 0.6674, 0.8702], ["O", 0.9053, 0.6156, 0.8491], ["O", 0.8338, 0.1683, 0.963], ["Hf", 0.2424, 0.0452, 0.8703], ["Hf", 0.1207, 0.2442, 0.8077], ["Hf", 0.3627, 0.884, 0.8061], ["O", 0.1615, 0.3141, 0.9656], ["Hf", 0.7134, 0.0089, 0.9302], ["O", 0.6836, 0.3563, 0.9624], ["Y", 0.0048, 0.1834, 0.6904], ["O", 0.3436, 0.9571, 0.8947], ["O", 0.46, 0.6575, 0.7099], ["O", 0.0169, 0.389, 0.7062], ["O", 0.5214, 0.8371, 0.9134], ["Hf", 0.8712, 0.4275, 0.6883], ["O", 0.81, 0.0977, 0.7379], ["Hf", 0.2333, 0.5117, 0.6915], ["O", 0.0107, 0.5219, 0.655], ["Y", 0.0262, 0.3605, 0.935], ["O", 0.3516, 0.1822, 0.6583], ["Y", 0.8815, 0.9498, 0.7519], ["O", 0.6812, 0.3429, 0.843], ["O", 0.8539, 0.6836, 0.9644], ["O", 0.4746, 0.5555, 0.8734], ["O", 0.5052, 0.0057, 0.961], ["O", 0.3733, 0.0559, 0.7831], ["Y", 0.339, 0.8652, 0.6838], ["O", 0.3249, 0.6727, 0.6572], ["O", 0.0607, 0.0508, 0.7222], ["O", 0.1667, 0.8488, 0.9639], ["O", 0.2558, 0.7345, 0.7743], ["O", 0.299, 0.446, 0.8215], ["O", 0.4292, 0.7499, 0.832], ["O", 0.1233, 0.2456, 0.8554], ["Y", 0.9424, 0.7893, 0.8152], ["O", 0.0115, 0.3214, 0.7905], ["Y", 0.7251, 0.0549, 0.8122], ["O", 0.0013, 0.0138, 0.6582], ["Hf", 0.8303, 0.5235, 0.9317], ["O", 0.6237, 0.103, 0.901], ["O", 0.0142, 0.0078, 0.9634], ["Y", 0.5313, 0.6408, 0.9252], ["O", 0.5492, 0.9199, 0.7791], ["O", 0.8484, 0.1969, 0.6591], ["O", 0.2166, 0.839, 0.8414], ["O", 0.9402, 0.4578, 0.9018], ["Hf", 0.7775, 0.2777, 0.8789], ["Hf", 0.6477, 0.1298, 0.7425], ["O", 0.4971, 0.4983, 0.9622], ["Y", 0.6757, 0.5337, 0.865], ["O", 0.3636, 0.2241, 0.9024], ["Hf", 0.2195, 0.2116, 0.932], ["O", 0.6537, 0.8221, 0.657], ["O", 0.9354, 0.6084, 0.7135], ["O", 0.5067, 0.4898, 0.6576], ["O", 0.0322, 0.7277, 0.912], ["O", 0.4878, 0.948, 0.7239], ["O", 0.7925, 0.7972, 0.7156], ["Hf", 0.0752, 0.7023, 0.7477], ["O", 0.8545, 0.2263, 0.8438], ["Y", 0.9074, 0.4257, 0.8114], ["Y", 0.5106, 0.1877, 0.9294], ["O", 0.8863, 0.1835, 0.905], ["O", 0.3336, 0.6577, 0.9621], ["O", 0.1873, 0.8874, 0.7199]]}, "structure_after_r2scan": {"lattice_angstrom": [[9.228, 5.328, 0.0], [-9.228, 5.328, 0.0], [0.0, 0.0, 44.247]], "sites_fractional": [["Si", 0.0013, 0.5036, 0.6174], ["Si", 0.1649, 0.8341, 0.6183], ["Si", 0.9982, 0.9993, 0.6205], ["Si", 0.1639, 0.3331, 0.6184], ["Si", 0.3306, 0.6649, 0.6187], ["Si", 0.3338, 0.1688, 0.62], ["Si", 0.4946, 0.4987, 0.6181], ["Si", 0.6631, 0.8306, 0.6214], ["Si", 0.4999, 0.0076, 0.6208], ["Si", 0.6702, 0.3372, 0.6183], ["Si", 0.8273, 0.6649, 0.619], ["Si", 0.8354, 0.1718, 0.6218], ["C", 0.1675, 0.6693, 0.6043], ["C", 0.3322, 0.002, 0.6053], ["C", 0.1654, 0.166, 0.6059], ["C", 0.3298, 0.4995, 0.6043], ["C", 0.4988, 0.8364, 0.6071], ["C", 0.5007, 0.3342, 0.6051], ["C", 0.6631, 0.6665, 0.6048], ["C", 0.8311, 0.001, 0.6074], ["C", 0.6682, 0.1688, 0.6059], ["C", 0.8335, 0.5029, 0.6044], ["C", 0.9965, 0.8326, 0.6056], ["C", 0.9988, 0.3343, 0.6047], ["Si", 0.1671, 0.6671, 0.5621], ["Si", 0.3334, 0.0005, 0.5627], ["Si", 0.1664, 0.1661, 0.5629], ["Si", 0.3325, 0.4999, 0.5621], ["Si", 0.5, 0.8342, 0.5634], ["Si", 0.5002, 0.3332, 0.5625], ["Si", 0.6662, 0.6668, 0.5625], ["Si", 0.8327, 0.0002, 0.5636], ["Si", 0.6671, 0.1666, 0.563], ["Si", 0.8331, 0.5005, 0.5621], ["Si", 0.999, 0.8332, 0.5627], ["Si", 0.9994, 0.3329, 0.5625], ["C", 0.1667, 0.5, 0.5483], ["C", 0.3333, 0.8333, 0.5483], ["C", 0.1667, 1.0, 0.5483], ["C", 0.3333, 0.3333, 0.5483], ["C", 0.5, 0.6667, 0.5483], ["C", 0.5, 0.1667, 0.5483], ["C", 0.6667, 0.5, 0.5483], ["C", 0.8333, 0.8333, 0.5483], ["C", 0.6667, 1.0, 0.5483], ["C", 0.8333, 0.3333, 0.5483], ["C", 0.0, 0.6667, 0.5483], ["C", 0.0, 0.1667, 0.5483], ["Si", 0.1667, 0.5, 0.5055], ["Si", 0.3333, 0.8333, 0.5055], ["Si", 0.1667, 1.0, 0.5055], ["Si", 0.3333, 0.3333, 0.5055], ["Si", 0.5, 0.6667, 0.5055], ["Si", 0.5, 0.1667, 0.5055], ["Si", 0.6667, 0.5, 0.5055], ["Si", 0.8333, 0.8333, 0.5055], ["Si", 0.6667, 1.0, 0.5055], ["Si", 0.8333, 0.3333, 0.5055], ["Si", 0.0, 0.6667, 0.5055], ["Si", 0.0, 0.1667, 0.5055], ["C", 0.1667, 0.6667, 0.4913], ["C", 0.3333, 0.0, 0.4913], ["C", 0.1667, 0.1667, 0.4913], ["C", 0.3333, 0.5, 0.4913], ["C", 0.5, 0.8333, 0.4913], ["C", 0.5, 0.3333, 0.4913], ["C", 0.6667, 0.6667, 0.4913], ["C", 0.8333, 0.0, 0.4913], ["C", 0.6667, 0.1667, 0.4913], ["C", 0.8333, 0.5, 0.4913], ["C", 0.0, 0.8333, 0.4913], ["C", 0.0, 0.3333, 0.4913], ["Si", 0.1667, 0.6667, 0.4486], ["Si", 0.3333, 0.0, 0.4486], ["Si", 0.1667, 0.1667, 0.4486], ["Si", 0.3333, 0.5, 0.4486], ["Si", 0.5, 0.8333, 0.4486], ["Si", 0.5, 0.3333, 0.4486], ["Si", 0.6667, 0.6667, 0.4486], ["Si", 0.8333, 0.0, 0.4486], ["Si", 0.6667, 0.1667, 0.4486], ["Si", 0.8333, 0.5, 0.4486], ["Si", 0.0, 0.8333, 0.4486], ["Si", 0.0, 0.3333, 0.4486], ["C", 1.0, 0.5, 0.4345], ["C", 0.1667, 0.8333, 0.4345], ["C", 0.0, 0.0, 0.4345], ["C", 0.1667, 0.3333, 0.4345], ["C", 0.3333, 0.6667, 0.4345], ["C", 0.3333, 0.1667, 0.4345], ["C", 0.5, 0.5, 0.4345], ["C", 0.6667, 0.8333, 0.4345], ["C", 0.5, 1.0, 0.4345], ["C", 0.6667, 0.3333, 0.4345], ["C", 0.8333, 0.6667, 0.4345], ["C", 0.8333, 0.1667, 0.4345], ["Si", 1.0, 0.5, 0.3917], ["Si", 0.1667, 0.8333, 0.3917], ["Si", 0.0, 0.0, 0.3917], ["Si", 0.1667, 0.3333, 0.3917], ["Si", 0.3333, 0.6667, 0.3917], ["Si", 0.3333, 0.1667, 0.3917], ["Si", 0.5, 0.5, 0.3917], ["Si", 0.6667, 0.8333, 0.3917], ["Si", 0.5, 1.0, 0.3917], ["Si", 0.6667, 0.3333, 0.3917], ["Si", 0.8333, 0.6667, 0.3917], ["Si", 0.8333, 0.1667, 0.3917], ["C", 0.1667, 0.6667, 0.3775], ["C", 0.3333, 0.0, 0.3775], ["C", 0.1667, 0.1667, 0.3775], ["C", 0.3333, 0.5, 0.3775], ["C", 0.5, 0.8333, 0.3775], ["C", 0.5, 0.3333, 0.3775], ["C", 0.6667, 0.6667, 0.3775], ["C", 0.8333, 0.0, 0.3775], ["C", 0.6667, 0.1667, 0.3775], ["C", 0.8333, 0.5, 0.3775], ["C", 0.0, 0.8333, 0.3775], ["C", 0.0, 0.3333, 0.3775], ["H", 0.1667, 0.6667, 0.3533], ["H", 0.3333, 0.0, 0.3533], ["H", 0.1667, 0.1667, 0.3533], ["H", 0.3333, 0.5, 0.3533], ["H", 0.5, 0.8333, 0.3533], ["H", 0.5, 0.3333, 0.3533], ["H", 0.6667, 0.6667, 0.3533], ["H", 0.8333, 0.0, 0.3533], ["H", 0.6667, 0.1667, 0.3533], ["H", 0.8333, 0.5, 0.3533], ["H", 0.0, 0.8333, 0.3533], ["H", 0.0, 0.3333, 0.3533], ["Si", 0.9998, 0.5009, 0.9997], ["Si", 0.167, 0.8345, 0.9989], ["Si", 0.0031, 0.9993, 1.0], ["Si", 0.1687, 0.3287, 0.0016], ["Si", 0.3324, 0.6609, 0.9991], ["Si", 0.3361, 0.166, 0.0015], ["Si", 0.5003, 0.4971, 0.999], ["Si", 0.6652, 0.8301, 0.0006], ["Si", 0.5009, 0.9966, 0.9988], ["Si", 0.6705, 0.3356, 0.0003], ["Si", 0.8356, 0.667, 0.0012], ["Si", 0.8321, 0.1634, 0.0003], ["C", 0.1672, 0.6664, 0.0132], ["C", 0.3355, 0.9985, 0.0136], ["C", 0.1682, 0.1633, 0.0152], ["C", 0.3342, 0.4971, 0.0142], ["C", 0.4987, 0.8305, 0.0138], ["C", 0.5027, 0.333, 0.0142], ["C", 0.6671, 0.6647, 0.0139], ["C", 0.8346, 0.9983, 0.0137], ["C", 0.6665, 0.1655, 0.0135], ["C", 0.835, 0.5004, 0.0146], ["C", 0.0013, 0.8334, 0.0143], ["C", 0.0003, 0.3325, 0.0133], ["Si", 0.1667, 0.6667, 0.0563], ["Si", 0.3338, 0.9993, 0.0566], ["Si", 0.1668, 0.1657, 0.0574], ["Si", 0.3338, 0.4997, 0.0568], ["Si", 0.4993, 0.8328, 0.0566], ["Si", 0.5006, 0.3335, 0.0569], ["Si", 0.6664, 0.6661, 0.0568], ["Si", 0.8337, 0.9996, 0.0567], ["Si", 0.6661, 0.1661, 0.0566], ["Si", 0.8337, 0.5001, 0.0571], ["Si", 0.0004, 0.8335, 0.0569], ["Si", 0.9999, 0.3334, 0.0567], ["C", 0.1667, 0.5, 0.071], ["C", 0.3333, 0.8333, 0.071], ["C", 0.1667, 1.0, 0.071], ["C", 0.3333, 0.3333, 0.071], ["C", 0.5, 0.6667, 0.071], ["C", 0.5, 0.1667, 0.071], ["C", 0.6667, 0.5, 0.071], ["C", 0.8333, 0.8333, 0.071], ["C", 0.6667, 1.0, 0.071], ["C", 0.8333, 0.3333, 0.071], ["C", 0.0, 0.6667, 0.071], ["C", 0.0, 0.1667, 0.071], ["Si", 0.1667, 0.5, 0.1138], ["Si", 0.3333, 0.8333, 0.1138], ["Si", 0.1667, 1.0, 0.1138], ["Si", 0.3333, 0.3333, 0.1138], ["Si", 0.5, 0.6667, 0.1138], ["Si", 0.5, 0.1667, 0.1138], ["Si", 0.6667, 0.5, 0.1138], ["Si", 0.8333, 0.8333, 0.1138], ["Si", 0.6667, 1.0, 0.1138], ["Si", 0.8333, 0.3333, 0.1138], ["Si", 0.0, 0.6667, 0.1138], ["Si", 0.0, 0.1667, 0.1138], ["C", 0.1667, 0.6667, 0.1281], ["C", 0.3333, 0.0, 0.1281], ["C", 0.1667, 0.1667, 0.1281], ["C", 0.3333, 0.5, 0.1281], ["C", 0.5, 0.8333, 0.1281], ["C", 0.5, 0.3333, 0.1281], ["C", 0.6667, 0.6667, 0.1281], ["C", 0.8333, 0.0, 0.1281], ["C", 0.6667, 0.1667, 0.1281], ["C", 0.8333, 0.5, 0.1281], ["C", 0.0, 0.8333, 0.1281], ["C", 0.0, 0.3333, 0.1281], ["Si", 0.1667, 0.6667, 0.1707], ["Si", 0.3333, 0.0, 0.1707], ["Si", 0.1667, 0.1667, 0.1707], ["Si", 0.3333, 0.5, 0.1707], ["Si", 0.5, 0.8333, 0.1707], ["Si", 0.5, 0.3333, 0.1707], ["Si", 0.6667, 0.6667, 0.1707], ["Si", 0.8333, 0.0, 0.1707], ["Si", 0.6667, 0.1667, 0.1707], ["Si", 0.8333, 0.5, 0.1707], ["Si", 0.0, 0.8333, 0.1707], ["Si", 0.0, 0.3333, 0.1707], ["C", 1.0, 0.5, 0.1848], ["C", 0.1667, 0.8333, 0.1848], ["C", 0.0, 0.0, 0.1848], ["C", 0.1667, 0.3333, 0.1848], ["C", 0.3333, 0.6667, 0.1848], ["C", 0.3333, 0.1667, 0.1848], ["C", 0.5, 0.5, 0.1848], ["C", 0.6667, 0.8333, 0.1848], ["C", 0.5, 1.0, 0.1848], ["C", 0.6667, 0.3333, 0.1848], ["C", 0.8333, 0.6667, 0.1848], ["C", 0.8333, 0.1667, 0.1848], ["Si", 1.0, 0.5, 0.2276], ["Si", 0.1667, 0.8333, 0.2276], ["Si", 0.0, 0.0, 0.2276], ["Si", 0.1667, 0.3333, 0.2276], ["Si", 0.3333, 0.6667, 0.2276], ["Si", 0.3333, 0.1667, 0.2276], ["Si", 0.5, 0.5, 0.2276], ["Si", 0.6667, 0.8333, 0.2276], ["Si", 0.5, 1.0, 0.2276], ["Si", 0.6667, 0.3333, 0.2276], ["Si", 0.8333, 0.6667, 0.2276], ["Si", 0.8333, 0.1667, 0.2276], ["C", 0.1667, 0.6667, 0.2419], ["C", 0.3333, 0.0, 0.2419], ["C", 0.1667, 0.1667, 0.2419], ["C", 0.3333, 0.5, 0.2419], ["C", 0.5, 0.8333, 0.2419], ["C", 0.5, 0.3333, 0.2419], ["C", 0.6667, 0.6667, 0.2419], ["C", 0.8333, 0.0, 0.2419], ["C", 0.6667, 0.1667, 0.2419], ["C", 0.8333, 0.5, 0.2419], ["C", 0.0, 0.8333, 0.2419], ["C", 0.0, 0.3333, 0.2419], ["H", 0.1667, 0.6667, 0.2661], ["H", 0.3333, 0.0, 0.2661], ["H", 0.1667, 0.1667, 0.2661], ["H", 0.3333, 0.5, 0.2661], ["H", 0.5, 0.8333, 0.2661], ["H", 0.5, 0.3333, 0.2661], ["H", 0.6667, 0.6667, 0.2661], ["H", 0.8333, 0.0, 0.2661], ["H", 0.6667, 0.1667, 0.2661], ["H", 0.8333, 0.5, 0.2661], ["H", 0.0, 0.8333, 0.2661], ["H", 0.0, 0.3333, 0.2661], ["Hf", 0.4863, 0.5525, 0.8129], ["O", 0.8126, 0.6604, 0.6566], ["O", 0.9461, 0.5606, 0.7821], ["O", 0.1626, 0.8317, 0.6554], ["O", 0.0785, 0.4627, 0.8477], ["Hf", 0.5141, 0.2398, 0.6855], ["Hf", 0.2356, 0.421, 0.8643], ["O", 0.987, 0.4965, 0.9621], ["O", 0.7545, 0.626, 0.9094], ["O", 0.6993, 0.6437, 0.8234], ["O", 0.1898, 0.332, 0.9077], ["O", 0.2182, 0.1769, 0.7714], ["Y", 0.905, 0.0098, 0.8701], ["O", 0.7924, 0.8773, 0.9146], ["O", 0.2358, 0.6357, 0.717], ["O", 0.0778, 0.0096, 0.9065], ["Y", 0.9938, 0.8154, 0.687], ["O", 0.3297, 0.1269, 0.8353], ["O", 0.6738, 0.8924, 0.8574], ["O", 0.4718, 0.5874, 0.7697], ["O", 0.5017, 0.9874, 0.8337], ["O", 0.509, 0.3719, 0.7961], ["O", 0.6854, 0.3442, 0.6559], ["O", 0.678, 0.184, 0.7852], ["O", 0.0202, 0.8844, 0.8558], ["Hf", 0.2249, 0.0182, 0.7476], ["O", 0.5754, 0.4314, 0.705], ["O", 0.6609, 0.8291, 0.9636], ["O", 0.2637, 0.624, 0.8875], ["O", 0.686, 0.2306, 0.7105], ["O", 0.2454, 0.3236, 0.7126], ["Hf", 0.9435, 0.8264, 0.9298], ["Y", 0.4219, 0.3813, 0.7426], ["Hf", 0.6337, 0.6381, 0.6837], ["O", 0.4039, 0.1583, 0.7254], ["Hf", 0.5059, 0.1932, 0.81], ["O", 0.1604, 0.3314, 0.6555], ["Y", 0.2784, 0.7708, 0.9307], ["O", 0.9148, 0.9741, 0.8043], ["O", 0.6683, 0.3563, 0.9032], ["Hf", 0.4722, 0.8361, 0.8672], ["O", 0.4948, 0.0249, 0.658], ["Hf", 0.4222, 0.7184, 0.7441], ["O", 0.0419, 0.8302, 0.7674], ["O", 0.34, 0.1703, 0.9641], ["Hf", 0.0891, 0.6383, 0.8682], ["O", 0.8952, 0.5677, 0.8483], ["O", 0.8263, 0.1562, 0.9628], ["Hf", 0.2241, 0.0193, 0.8704], ["Hf", 0.11, 0.1942, 0.8065], ["Hf", 0.3483, 0.8343, 0.804], ["O", 0.1632, 0.3068, 0.965], ["Hf", 0.6969, 0.9916, 0.9312], ["O", 0.6827, 0.3478, 0.9628], ["Y", 0.0114, 0.1589, 0.6914], ["O", 0.2984, 0.8876, 0.8852], ["O", 0.4594, 0.6093, 0.7102], ["O", 0.0288, 0.3681, 0.7043], ["O", 0.5089, 0.8134, 0.9129], ["Hf", 0.8718, 0.3879, 0.6861], ["O", 0.8137, 0.0613, 0.7358], ["Hf", 0.2472, 0.483, 0.6892], ["O", 0.0022, 0.5107, 0.654], ["Y", 0.0158, 0.335, 0.9347], ["O", 0.3504, 0.1794, 0.6569], ["Y", 0.8757, 0.9067, 0.7512], ["O", 0.6632, 0.2995, 0.8431], ["O", 0.8456, 0.6698, 0.9637], ["O", 0.4618, 0.5111, 0.8666], ["O", 0.5072, 0.9967, 0.9608], ["O", 0.3656, 0.0107, 0.7814], ["Y", 0.3343, 0.8361, 0.6833], ["O", 0.3199, 0.6543, 0.6562], ["O", 0.055, 0.0089, 0.721], ["O", 0.1651, 0.842, 0.962], ["O", 0.2533, 0.6905, 0.7712], ["O", 0.276, 0.399, 0.8192], ["O", 0.4153, 0.7045, 0.8294], ["O", 0.1157, 0.1919, 0.8543], ["Y", 0.9431, 0.7468, 0.8142], ["O", 0.984, 0.2578, 0.7916], ["Y", 0.7198, 0.0116, 0.8115], ["O", 0.9994, 0.9945, 0.6578], ["Hf", 0.8297, 0.5044, 0.9309], ["O", 0.6024, 0.0788, 0.9014], ["O", 0.0168, 0.0016, 0.9622], ["Y", 0.5632, 0.6482, 0.9272], ["O", 0.5518, 0.8823, 0.7765], ["O", 0.8509, 0.1932, 0.6589], ["O", 0.1746, 0.768, 0.8309], ["O", 0.93, 0.4273, 0.9016], ["Hf", 0.7637, 0.2459, 0.879], ["Hf", 0.6476, 0.084, 0.7421], ["O", 0.5028, 0.4954, 0.9623], ["Y", 0.6713, 0.5028, 0.8636], ["O", 0.3454, 0.1781, 0.9037], ["Hf", 0.2018, 0.18, 0.9334], ["O", 0.6536, 0.8065, 0.6581], ["O", 0.9321, 0.5721, 0.7117], ["O", 0.4816, 0.4962, 0.6547], ["O", 0.027, 0.6992, 0.9119], ["O", 0.4947, 0.9073, 0.721], ["O", 0.787, 0.7555, 0.7154], ["Hf", 0.0693, 0.6582, 0.7455], ["O", 0.8347, 0.1784, 0.8453], ["Y", 0.8972, 0.3821, 0.8113], ["Y", 0.5111, 0.1808, 0.9321], ["O", 0.8674, 0.1498, 0.9053], ["O", 0.3282, 0.6505, 0.9624], ["O", 0.1837, 0.8486, 0.7186]]}, "definitions": "The barrier for holes is the channel's valence edge less the insulator's, and that for electrons is the insulator's conduction edge less the channel's. By our own rule, the glass's valence edge passes over one filled level for every 20 anions, which in oxides usually puts it 0.2 to 0.7 eV under the highest, and with nitrogen can put it further. Its conduction edge passes over up to as many empty levels that are spread over fewer than ten atoms.", "run_times": ["r²SCAN and HSE06 on the channel's crystal (8 atoms): 8 s on 16 vCPUs (Intel Xeon).", "melt, quench and vibrations of the glass with PET-MAD, 6 runs (98 atoms): 840 to 2,574 s each on 4 vCPUs (AMD EPYC, Intel Xeon).", "r²SCAN relaxation of the glass in the DFT code, 6 runs (98 atoms): 110 to 1,325 s each on 16 vCPUs (AMD EPYC, Intel Xeon).", "levels of the glass in the DFT code, once with HSE06 and twice with dielectric-dependent PBE0, 6 runs (98 atoms): 412 to 1,794 s each on 16 vCPUs (AMD EPYC, Intel Xeon).", "melt and quench of the insulator on the channel with PET-MAD, 10 runs (278 atoms): 1,078 to 1,983 s each on 16 vCPUs (AMD EPYC).", "r²SCAN relaxation of the stack in the DFT code, 10 runs (374 atoms): 321 to 508 s each on 16 vCPUs (Intel Xeon)."]}